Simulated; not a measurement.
{"formula": "Ag7TaS6", "space_group": "Pc", "property": "point defect", "of": {"defect": "Ho on Ag's site", "site": ["Ag", "2a", 0.0302, 0.4277, 0.9606]}, "method": {"name": "r²SCAN supercell at one k-point, searched from several starting structures in PBEsol, corrected for its size, and set against HSE06's band edges, with the 4f electrons of Ho held in the core, as many as Ho³⁺ has", "program": "VASP 6.6.1, with our DFT code for the band edges and the permittivity, and pydefect 0.10.1 for the correction", "known_error": "This sort of defect wasn't checked systematically, but donors' levels deeper than 0.1 eV were 0.4 eV from measured ones on average, and anion vacancies' 0.6 eV; any level at which the 4f shell of Ho gains or loses an electron is missing, and so is any charge that needs one; formation energies were 0.5 eV off for Schottky and Frenkel pairs, nearly all in halides, and a like calculation of neutral oxygen vacancies was 0.8 eV off."}, "notes": ["Only the nearest neighbours are listed, so longer bonds may be left out.", "The remaining notes are on the crystal's structure and ground state.", "r²SCAN puts Cu's and Ag's filled d levels too high, so such a compound's gap is typically 0.6 to 1.1 eV too narrow, and can close."], "caution": "Some of these results are doubtful; see the notes after them.", "structure": {"cell": {"a": 7.75, "b": 7.264, "c": 13.249, "beta": 126.58}, "sites": [["Ag", "2a", 0, 0.0147, 0], ["Ag", "2a", 0.0302, 0.4277, 0.9606], ["Ag", "2a", 0.2802, 0.4695, 0.7588], ["Ag", "2a", 0.4436, 0.1406, 0.9361], ["Ag", "2a", 0.6183, 0.2134, 0.7972], ["Ag", "2a", 0.8293, 0.344, 0.5662], ["Ag", "2a", 0.9599, 0.0347, 0.1987], ["Ta", "2a", 0.5727, 0.2479, 0.2615], ["S", "2a", 0.4624, 0.2341, 0.3892], ["S", "2a", 0.4212, 0.0115, 0.1198], ["S", "2a", 0.443, 0.4931, 0.6381], ["S", "2a", 0.8188, 0.273, 0.0325], ["S", "2a", 0.9391, 0.2471, 0.3629], ["S", "2a", 1.0669, 0.2691, 0.7964]], "relaxed_in": "r²SCAN", "starting_structure": "a measured one from the Crystallography Open Database"}, "values": {"stable_charges": null, "transition_levels": null, "formation_energy_with_fermi_level_at_valence_band_top_eV": null, "formation_energy_with_fermi_level_in_mid_gap_eV": null}, "ground_state": {"method": "r²SCAN", "program": "our DFT code", "energy_above_hull_meV_per_atom": 8, "magnetic_order": "none"}, "notes_on_the_results": {"notes": ["Charges from +2 to 0 were calculated, in a supercell of 56 atoms whose images lie 10.6 Å apart. There, at one mean-value k-point, away from Γ, VASP relaxed 14 defect structures with PBEsol, and then, with r²SCAN, the best at each charge that the defect held. A relaxation stops, often at its first step in the second functional, once it is predicted to gain under 4 meV more in the first or 8 meV in the second, and that gain is counted. One that runs out of steps may have up to 50 meV left. The size correction (after Kumagai and Oba) uses a static permittivity taken as 12.2 to 17.5 by axis. In our DFT code's perturbation theory with r²SCAN a polar vibration is too near zero in frequency to fix the permittivity, and that vibration is taken as real and very soft. Of two sites it is on the one that is lowest at a charge of +2, by 0.10 eV in PBEsol. Its other charges were started only there, and on another site its levels may differ. Of the seven sites that Ag has, only three were calculated.", "The band edges are HSE06's, by our DFT code, 1.7 eV apart. Aligned by the mean electrostatic potential, HSE06's valence-band top lies 0.45 eV below r²SCAN's, and its conduction-band bottom 0.15 eV above r²SCAN's, whose gap is 1.09 eV with the supercell's settings. These values leave out spin–orbit coupling, which hardly changes the ground state's gap. Unless it is said below, a deep level stays put while those edges move, so its depth changes by that edge's shift.", "The defect's levels aren't settled, since at a charge of 0 the whole cell rearranged. Started from the same rearrangement, the perfect supercell gains nothing that matters in PBEsol, so the rearrangement is the defect's own, and reaches too far for this cell.", "The study goes on without counting those runs of the defect, so none of the numbers below is settled. That leaves no calculated state at a charge of 0, though one there may be stable. It may lie far lower, so any formation energy below may be far too high, and any charge beyond those that were calculated is a guess. As the Fermi level rises through the gap, the defect's charge goes from +2 to +1, then 0. (+2/+1) lies 1.32 eV above the valence-band top and 0.37 eV below the conduction-band bottom: its electron traps itself on a single Ta (one with 4 S neighbours). That comes from the closed shell's own orbital, counted from the band edge, which avoids the self-interaction that spreads such a carrier. This level moves with that edge, so HSE06's shift is no part of its depth. (+1/0) isn't settled: at a charge of 0, a state that holds its electron may be missing. It isn't known whether the defect can turn negative.", "At a charge of +2, it has 5 S at 2.59 to 3.04 Å, where Ag had 4 S at 2.58 to 2.67 Å and 3 Ag at 3.01 to 3.12 Å (of which 3 Ag are now 3.28 to 3.62 Å away), and lies 0.6 Å off the site. At a charge of +1 the defect has the trapped electron. 48% of its orbital is on one Ta, with 14% on one Ho nearby. The Ta's 4 bonds to S, of 2.29 to 2.33 Å, lengthen by between 0.01 and 0.08 Å. Farther out, one Ho at 3.58 Å moves most, by 0.21 Å.", "Formation energy, not settled: 1.59 eV with the Fermi level in mid-gap (−0.10 eV at the valence-band top and 2.89 eV or less at the conduction-band bottom), under the conditions of growth that favour the defect most, with chemical potentials, counted from the elements at 0 K, of −5.50 eV for Ho and 0.00 eV for Ag, in equilibrium with elemental Ag, solid Ag₂S from the Materials Project and solid HoAgS₂ from the Materials Project. Where the energy is below zero, the defect would form until it had moved the Fermi level. These energies put the crystal 8 meV per atom above its competing phases of other formulas, which is within the functional's error, so it is taken as level with them, which narrows the chemical potentials' range or fixes them.", "At a charge of +1 the defect can capture a hole from the valence-band top, which frees 1.32 eV. Its luminescence isn't settled, since its levels aren't, so these numbers are only for information. The atoms then move, by 4.7 amu^½ Å in mass-weighted distance, and give 0.28 eV to phonons, so the emission peaks at 1.04 eV. Of that relaxation, 0.11 eV is the correction for the cell's size, mostly for the ions' polarisation beyond it. The motion and its forces are only those within the cell. By the forces that set off that motion, the phonons' mean energy is 30 meV, and so the Huang–Rhys factor is 9.4. That makes the band 0.22 eV wide at half its height in the cold, and 0.30 eV at 300 K. The two states' parabolas cross 0.96 eV up, which is the classical barrier to capture without light. Any error in HSE06's gap passes into these energies.", "It didn't settle on every site, so a lower one may have been missed. The 4f electrons of Ho are held in the core, so any band edge, level or trapping that they would bring is left out.", "These further numbers aren't settled. A state at a charge of 0 isn't counted, since the whole cell rearranged. If it is counted, then by r²SCAN's own states, at +2, +1 and 0, without the trapped one, (+1/0) lies 0.16 eV below the conduction-band bottom.", "The remaining notes are on the crystal's structure and ground state.", "The crystal's relaxation moved far from the starting structure.", "Learned potentials relaxed some other structures of this formula and put them higher, and DFT didn't calculate them, so one may still be lower."]}, "run_times": {"this_property": ["Our DFT code, r²SCAN single point (28 atoms, 18 k-points): 32 s on 4 vCPUs (AMD EPYC).", "Our DFT code, HSE06 single point with band energies (28 atoms, 24 k-points, bands at 3 k-points): 7.0 min on 32 vCPUs (AMD EPYC).", "Our DFT code, r²SCAN single point with band energies (28 atoms, 32 k-points, bands at 4 k-points): 16 s on 16 vCPUs (AMD EPYC).", "Our DFT code, r²SCAN DFPT Γ-point phonons, permittivity and Born charges with their ground state (28 atoms, 36 k-points, further k-points of its own for the field's response): 8.7 min on 16 vCPUs (AMD EPYC).", "Our DFT code, r²SCAN DFPT Γ-point phonons with their ground state (28 atoms, 150 k-points): 22 min on 16 vCPUs (AMD EPYC).", "pydefect, finite-size charge corrections, 16 runs: 2 to 5 s each on 4 vCPUs (AMD EPYC), summing to 50 s.", "Its runs, timed or not, include those on the perfect crystal, and any on an element, but not those behind its hull of competing phases."]}}